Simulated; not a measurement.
{"formula": "Rb2CaCeS4", "space_group": "P2/m", "property": "effective masses", "method": {"name": "r²SCAN+rVV10 without spin–orbit coupling or phonons, as the bare bands' conductivity masses, averaged over each edge's carriers at 300 K", "program": "The DFT code and BoltzTraP2 26.3.1"}, "notes": ["A carrier's mass is the harmonic mean over directions.", "The distance to the next band is the least at one k-point, among the states within 0.1 eV of the edge.", "Values are capped at 50 mₑ. A heavier mass is only rough, and the interpolation's noise can make it far too light.", "Coordinates of k are in the reciprocal axes of the conventional cell.", "The remaining notes are on the crystal's structure and ground state.", "r²SCAN leaves the 4f electron of trivalent Ce at the Fermi level, which can make an insulator a metal. A partly filled 4f shell has several states in r²SCAN, and a calculation can end in one that is up to 0.1 eV per atom above the lowest.", "The gap in r²SCAN+rVV10 is typically 20 to 30% too narrow, by our tests."], "caution": "Some of these results are doubtful; see the notes after them.", "values": {"electron_mass_mₑ": 33, "electron_masses_by_direction_mₑ": {"along b": 12, "along [101]": "over 50", "at 5° from [10−1]": "over 50"}, "electron_density_of_states_mass_mₑ": 36, "effective_density_of_conduction_states_at_300_K_per_cm3": 5.4e+21, "conduction_bottom_at": "zone-boundary point k = (0.5, 0.5, 0)", "distance_to_the_next_conduction_band_eV": 0.0, "hole_mass_mₑ": 1.3, "hole_masses_by_direction_mₑ": {"at 18° from the normal to the bc plane": 0.9, "along b": 1.4, "at 18° from c": 2.4}, "hole_density_of_states_mass_mₑ": 1.3, "effective_density_of_valence_states_at_300_K_per_cm3": 3.9e+19, "valence_top_at": "zone-boundary point k = (0.5, 0, −0.5)", "distance_to_the_next_valence_band_eV": 0.15}, "structure": {"cell": {"a": 7.096, "b": 4.169, "c": 7.936, "beta": 107.49}, "sites": [["Rb", "1a", 0, 0, 0], ["Rb", "1e", 0.5, 0.5, 0], ["Ca", "1f", 0, 0.5, 0.5], ["Ce", "1g", 0.5, 0, 0.5], ["S", "2m", 0.2464, 0, 0.6939], ["S", "2n", 0.2782, 0.5, 0.3054]], "relaxed_in": "r²SCAN+rVV10", "starting_structure": "a calculated one from the Alexandria database"}, "ground_state": {"method": "r²SCAN+rVV10", "program": "dft", "energy_above_hull_meV_per_atom": 4, "magnetic_order": "none"}, "notes_on_the_results": {"notes": ["The conduction band comes within 0.02 eV of its bottom at the zone-boundary point k = (0.5, 0, −0.5) too.", "Electrons, whose edge lies at the zone-boundary point k = (0.5, 0.5, 0): 11.5 mₑ along b, 420 along [101] and 2200 at 5° from [10−1], with a harmonic mean of 33.5. Their band comes within 0.02 eV of that edge at the zone-boundary point k = (0.5, 0, −0.5), where the gap counts as direct. Their density-of-states mass, with all bands and valleys, is 36.0 mₑ. At the edge's own wavevector, the next band lies 0.02 eV higher. Among the states within 0.1 eV of the edge, that vertical distance falls to zero.", "HSE06 puts a band edge in another valley, so the masses may differ from these.", "The gap of these bands, 1.20 eV, is well under HSE06's with spin–orbit coupling, 2.02, so their edges may be other states than the real ones, or have other shapes.", "The conduction band may be cerium's 4f, which r²SCAN misplaces.", "A check of the slopes at some points suggests that the interpolation makes the electrons about 8% too heavy.", "The remaining notes are on the crystal's structure and ground state.", "Its Ce comes out tetravalent, with no moment, which is doubtful in a compound without N, O, F or Cl: in our tests Ce was trivalent in all 30 such compounds that had a gap and a measured structure, though most of their formulas ask for that. So the real crystal, if it exists, may have moments on Ce, and then a narrower gap or none, whatever the method's usual error."], "on_the_method": {"known_error": "We have no test on bands as narrow as its electrons', whose masses depend strongly on the functional, and whose real carriers often hop as small polarons."}}, "run_times": {"this_property": ["r²SCAN+rVV10 single point with band energies, 5 runs (8 atoms, 48 k-points): from 7 s (bands at 74 k-points) to 10 s (bands at 320 k-points) on 16 vCPUs (AMD EPYC), summing to 43 s.", "BoltzTraP2, band interpolation and Boltzmann transport (8 atoms, 10 bands, 574 irreducible k-points): 7 s on 4 vCPUs (Intel Xeon).", "Together these used 12 vCPU-minutes."]}}